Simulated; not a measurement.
{"formula": "Mg6NiBi2", "space_group": "P-62m", "property": "orbital make-up of the electronic states", "method": {"name": "r²SCAN, with Löwdin's projections of the states", "program": "our DFT code", "known_error": "In our tests on 61 crystals, our DFT code and VASP agreed within 0.05 eV on a centre and 1 point on a share nine times in ten, but another choice of orbitals often changes a share by 10 to 60% of itself, and typically moves a centre by 0.1 eV, or by 0.3 for an early metal's d and 0.7 for a metal's p."}, "notes": ["Our DFT code projects the states on free atoms' orbitals, made orthogonal by Löwdin's method, and our own script averages over energy, so counts and shares are approximate.", "A shell's centre is the mean energy of the middle 80% of its filled states, over all its element's atoms, and its marks are the means around their 10% and 90% points. Its count includes its share of the bonds, so a formally empty shell has one too.", "Energies are from the Fermi level, and states are counted down to −12 eV, or −17 for Bi 6s and Bi 6p. A shell may have gaps between its marks, so its centre is a mean and needn't be a level. Weight in a distant band can pull a mark far out, and the centre too.", "Densities of states are of both spins, and are converged to about 5%, except beside narrow peaks and in dips. Those at the Fermi level are averaged over about 0.1 eV, so beside a steep edge they take in its tail.", "These states are calculated without spin–orbit coupling, which would split Bi 6p."], "caution": "Some of these results are doubtful; see the notes after them.", "values": {"filled_shells": {"Ni 3d": {"electrons_per_atom": 9.2, "centre_eV": -1.63, "lower_mark_eV": -2.2, "upper_mark_eV": -1.1}, "Bi 6s": {"electrons_per_atom": 1.9, "centre_eV": -11.33, "lower_mark_eV": -11.9, "upper_mark_eV": -7.5}, "Bi 6p": {"electrons_per_atom": 4.6, "centre_eV": -2.88, "lower_mark_eV": -4.9, "upper_mark_eV": -0.8}}, "states_at_the_fermi_level_per_eV_per_atom": 0.13, "mean_states_per_eV_per_atom_in_ranges_from_the_fermi_level": {"−1.5 to 0 eV": 0.54, "−0.3 to 0 eV": 0.18, "0 to 0.3 eV": 0.13, "0 to 1.5 eV": 0.32}, "shares_at_the_fermi_level_percent": {"Bi 6p": 44, "Ni 3d": 12, "Bi 6s": 1, "the rest": 43}, "states_at_the_fermi_level_per_eV_per_atom_of_its_element": {"Ni 3d": 0.13, "Bi 6s": 0.008, "Bi 6p": 0.25}}, "structure": {"cell": {"a": 7.883, "c": 3.751}, "sites": [["Mg", "3f", 0.3472, 0, 0], ["Mg", "3g", 0.7726, 0, 0.5], ["Ni", "1a", 0, 0, 0], ["Bi", "2d", "1/3", "2/3", 0.5]], "relaxed_in": "r²SCAN", "starting_structure": "a calculated one from the Alexandria database"}, "ground_state": {"method": "r²SCAN", "program": "our DFT code", "energy_above_hull_meV_per_atom": 30, "magnetic_order": "none"}, "notes_on_the_results": {"notes": ["Within 1.5 eV of the Fermi level the density of states, per eV and atom and averaged over about 0.1 eV, is highest (2.11) at the lower end of that range. Within 1.5 eV of the Fermi level it is lowest (0.12) at +0.10 eV.", "The rest of the states lies in shells that aren't named, such as most elements' outer s, or in no orbital, as between the atoms. At the Fermi level it is so large that the named shells are a poor description. Most metals' empty p shells aren't projected on, so their neighbours' counts and shares take in part of that weight."]}, "run_times": {"this_property": ["Our DFT code, r²SCAN single point with density of states (9 atoms, 250 k-points, 1,800-point k-mesh for the density of states): 21 s on 16 vCPUs (AMD EPYC)."]}}